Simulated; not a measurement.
{"formula": "LaAuAl", "space_group": "P-6m2", "property": "relaxed structure and formation energy", "method": {"name": "r²SCAN", "program": "our DFT code", "known_error": "On alloys and other crystals with few anions or none in our tests, it missed measured formation enthalpies by 0.05 eV per atom and volumes by 1.5% on average. Its competing phases and elements may have used any of our builds. Put on one zero, their energies agreed within 0.13 meV per atom in nine of ten, but about one magnetic run in fifty ended in another state."}, "notes": ["The values with spin–orbit coupling rest on a further run, with no atom moved. All the others leave it out. In our tests on six compounds, our DFT code and VASP differed by 0.01 eV per atom on average in the coupling's effect on the formation energy.", "The hull is built from a list of measured and predicted phases of these elements, in the same method. Most of those were relaxed by a learned potential and then loosely by DFT, which in a few left the potential's cell as it was.", "In our tests the cohesive energies of 22 transition metals missed by 0.4 eV per atom on average, and a compound carries its elements' errors in proportion.", "The states at the Fermi level are averaged over about 0.1 eV.", "A label such as La1 counts that element's sites, in the structure's order.", "The formation energy is relative to double hcp La, fcc Au and fcc Al."], "caution": "Some of these results are doubtful; see the notes after them.", "values": {"formation_energy_eV_per_atom": -0.787, "energy_above_hull_meV_per_atom": 31, "cohesive_energy_eV_per_atom": 4.44, "band_gap_eV": 0.0, "states_at_fermi_level_per_eV_per_atom": 0.55, "unenhanced_sommerfeld_coefficient_mJ_per_K2_per_mol_of_atoms": 1.29, "density_g_per_cm3": 8.32, "volume_Å3_per_atom": 24.13, "magnetic_order": "none", "formation_energy_with_spin_orbit_eV_per_atom": -0.817, "band_gap_with_spin_orbit_eV": 0.0, "states_at_fermi_level_with_spin_orbit_per_eV_per_atom": 0.55, "dimensions_of_bonding": 3, "is_polar": false, "nearest_neighbours_Å": {"Au–Al": 2.69, "La–Al": 3.19, "La–Au": 3.29}, "neighbours": {"La1": "6 Au at 3.29 Å, 6 Al at 3.43 Å and 2 La at 3.88 Å", "La2": "6 Al at 3.19 Å, 6 Au at 3.33 Å and 2 La at 3.88 Å", "Au": "3 Al at 2.69 Å and 6 La (3 at 3.29 and 3 at 3.33 Å)", "Al": "3 Au at 2.69 Å and 6 La (3 at 3.19 and 3 at 3.43 Å)"}, "shortest_distances_of_other_pairs_Å": {"Al–Al": 3.48, "Au–Au": 3.8}, "lowest_mixture_of_other_formulas": [{"formula": "LaAuAl3", "space_group": "I4mm", "share_of_atoms": 0.556, "formation_energy_eV_per_atom": -0.721, "structure_is_from": "the Materials Project"}, {"formula": "LaAu", "space_group": "Cmcm", "share_of_atoms": 0.444, "formation_energy_eV_per_atom": -0.9, "structure_is_from": "the Materials Project"}], "energy_above_that_mixture_meV_per_atom": 14}, "structure": {"cell": {"a": 4.64, "c": 7.763}, "sites": [["La", "1a", 0, 0, 0], ["La", "1b", 0, 0, 0.5], ["Au", "2h", "1/3", "2/3", 0.2449], ["Al", "2i", "2/3", "1/3", 0.2758]], "relaxed_in": "r²SCAN", "before_relaxation": {"source": "a calculated one from the Alexandria database", "space_group": "P-6m2", "cell": {"a": 4.665, "c": 7.679}, "sites": [["La", "1a", 0, 0, 0], ["La", "1b", 0, 0, 0.5], ["Au", "2h", "1/3", "2/3", 0.2437], ["Al", "2i", "2/3", "1/3", 0.2792]]}}, "notes_on_the_results": {"notes": ["DFT reaches this structure both by itself and after a learned potential has taken the relaxation's first steps. No distortion of lower symmetry was looked for, except any that an order of spins or orbitals brings, so the crystal may be unstable against one.", "The crystal lies 31 meV per atom above another structure of this formula, one from OQMD in space group Imm2. That structure has a formation energy of −0.818 eV per atom and 23.7 Å³ per atom, and is listed with 6 atoms in its primitive cell. On its own mesh of k-points, that structure's gap is zero in r²SCAN.", "Another structure of this formula, one from the Materials Project in space group Pnma, lies 9 meV per atom below the crystal.", "No lower state came from starting with parallel or opposed spins. The first, coarse run had moments, which died in the relaxation."]}, "run_times": {"relaxation_and_ground_state": ["The learned potential PET-MAD, first guess at the structure, which DFT may not use (6 atoms): 16 s on 4 vCPUs (Intel Xeon).", "Our DFT code, r²SCAN single point, 9 runs (6 atoms): from 10 s (384 k-points, light settings) to 32 s (320 k-points, spin-polarised, light settings) on 4 vCPUs (Intel Xeon), summing to 2.9 min.", "Our DFT code, r²SCAN single point, 3 runs (12 atoms, spin-polarised, light settings): from 5 s (192 k-points) to 31 s (160 k-points) on 16 vCPUs, summing to 42 s.", "Our DFT code, r²SCAN relaxation, 2 runs (6 atoms, 320 k-points, spin-polarised): 25 s (10 steps) and 31 s (11 steps) on 16 vCPUs (Intel Xeon).", "Our DFT code, r²SCAN relaxation (6 atoms, 144 k-points, 3 steps): 12 s on 4 vCPUs (Intel Xeon).", "Our DFT code, r²SCAN single point with band energies (6 atoms, 405 k-points, bands at 138 k-points): 24 s on 4 vCPUs (Intel Xeon).", "Our DFT code, r²SCAN single point with density of states (6 atoms, 196 k-points, 1,568-point k-mesh for the density of states): 35 s on 4 vCPUs (Intel Xeon).", "Our DFT code, r²SCAN+SOC single point with density of states (6 atoms, 196 k-points, 1,568-point k-mesh for the density of states): 19 s on 16 vCPUs (Intel Xeon).", "Together these used 49 vCPU-minutes."]}}